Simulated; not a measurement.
{"formula": "Sr2ErCu2GaO7", "space_group": "Ima2", "property": "magnetic ground state among collinear orders", "method": {"name": "r²SCAN+U (U = 3 eV on Cu)", "program": "our DFT code", "known_error": "It can choose the wrong order, or give one to a crystal that really has none, and on three antiferromagnets of divalent Cu in our tests, r²SCAN with a U made the strongest coupling 1.3 to 1.9 times the measured one. Its competing phases and elements may have used one too. Put on one zero, their energies agreed within 0.13 meV per atom in nine of ten, but about one magnetic run in fifty ended in another state."}, "notes": ["The moments are spins alone, and a site's is that within a sphere whose radius is about 0.4 of its atom's shortest bond.", "Er is calculated as trivalent, with its 4f electrons held in the core, so their moment and levels are left out. Its PAW file is pslibrary's, regenerated with an added f projector that was set by agreement with VASP.", "In our tests on ten oxides and oxychlorides of divalent Cu, the gap in r²SCAN with a U missed measured ones by 0.4 eV on average, and was from 1.0 too narrow to 0.4 too wide."], "caution": "Some of these results are doubtful; see the notes after them.", "values": {"magnetic_order_without_4f_moments": "antiferromagnetic", "kind_of_order_is_decided_in_this_method": true, "net_moment_without_4f_moments_μB_per_formula_unit": 0.0, "site_moments_without_4f_moments_μB": {"Cu": [0.59, -0.59]}, "list_of_orders": [{"order": "spins opposed in all of the Cu–Cu pairs at 3.32 Å, all at 3.83 Å, none at 5.37 Å and all at 8.10 Å", "energy_meV_per_magnetic_atom": -167}, {"order": "the ground state's order (spins opposed in all of the Cu–Cu pairs at 3.32 Å, all at 3.83 Å, none at 5.37 Å and none at 8.10 Å)", "energy_meV_per_magnetic_atom": -167}, {"order": "spins opposed in none of the Cu–Cu pairs at 3.32 Å, all at 3.83 Å, none at 5.37 Å and all at 8.10 Å", "energy_meV_per_magnetic_atom": -163}, {"order": "spins opposed in none of the Cu–Cu pairs at 3.32 Å, all at 3.83 Å, none at 5.37 Å and none at 8.10 Å", "energy_meV_per_magnetic_atom": -163}, {"order": "parallel spins", "energy_meV_per_magnetic_atom": 0}]}, "structure": {"cell": {"a": 22.836, "b": 5.457, "c": 5.367}, "sites": [["Sr", "8c", 0.1504, 0.0152, 0], ["Er", "4a", 0, 0, 0.002], ["Cu", "8c", 0.0714, 0.5007, 0.0038], ["Ga", "4b", 0.25, 0.5701, 0.96], ["O", "4b", 0.25, 0.6166, 0.6098], ["O", "8c", 0.061, 0.2365, 0.2406], ["O", "8c", 0.0633, 0.764, 0.7682], ["O", "8c", 0.1759, 0.0414, 0.5244]], "relaxed_in": "r²SCAN+U (U = 3 eV on Cu)", "starting_structure": "a calculated one from the Materials Project"}, "ground_state": {"method": "r²SCAN+U", "program": "our DFT code", "energy_above_hull_meV_per_atom": 2}, "notes_on_the_results": {"notes": ["By their coarse meshes of k-points, the list's energies can be several meV off.", "Spins are opposed in all of the Cu–Cu pairs at 3.26 Å and in all at 3.83 Å. The pairs that O bridges at over 140° are Cu–O–Cu at 3.83 Å (165 to 167°), all opposed.", "This is the lowest state found from 14 collinear starts. The list's distances and energies, per Cu, are from rougher runs with fewer k-points, on the structure relaxed from parallel spins. With the two compared states relaxed and with the full k-points, this state lies 172 meV per Cu below parallel spins. The list leaves out further states, from −105 up. In the list, the state at 0 is a metal.", "The electrons with a U may settle in several states, and this is the lowest that a search found in this cell."]}}